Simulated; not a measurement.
{"formula": "LaCoAs2", "space_group": "P4/nmm", "property": "electric field gradients and quadrupole couplings", "method": {"name": "r²SCAN", "program": "dft", "known_error": "In our tests on 74 crystals, none a known magnet or with a U, 83 quadrupole couplings lay typically 10% from the measured ones, but small ones can be far off, and in four salts with nearly degenerate d orbitals Fe's Mössbauer splittings were mostly 1.6 to 3 times too large."}, "notes": ["The gradients are for atoms at rest. Vzz is the tensor's principal value of largest size. A coupling is the size of eQVzz/h, for the isotope's tabulated quadrupole moment Q (Stone, IAEA, INDC(NDS)-0833, 2021). A site's number counts its element's sites in the structure's order.", "The gradients are those of the magnetic state, whose order, uneven filling of the orbitals or slight distortion can give a site a gradient or an asymmetry that the structure's symmetry forbids. Where it makes a site's atoms differ, the largest is given. An NQR line leaves out the hyperfine field of that order, which would split it.", "The remaining notes are on the crystal's structure and ground state.", "r²SCAN puts the magnetic metals Cr, Fe and Co too low in energy beside many of their compounds, so one that has been made can seem unstable, most of all where that element is among its competing phases.", "r²SCAN can give a metal moments that are too large, or that the real one lacks, and can choose the wrong order."], "caution": "Some of these results are doubtful; see the notes after them.", "values": {"sites": {"La": {"Vzz_1e21_V_per_m2": -6.7, "asymmetry": 0.1, "isotope": "139La", "quadrupole_coupling_size_MHz": 33.4, "highest_NQR_line_MHz": 7.14}, "Co": {"Vzz_1e21_V_per_m2": 2.75, "asymmetry": 0.4, "isotope": "59Co", "quadrupole_coupling_size_MHz": 27.9, "highest_NQR_line_MHz": 5.88}, "As1": {"Vzz_1e21_V_per_m2": -29.6, "asymmetry": 0.01, "Vzz_axis": "along c", "isotope": "75As", "quadrupole_coupling_size_MHz": 223, "highest_NQR_line_MHz": 111}, "As2": {"Vzz_1e21_V_per_m2": -1.01, "asymmetry": 0.77, "Vzz_axis": "along c", "isotope": "75As", "quadrupole_coupling_size_MHz": 7.62, "highest_NQR_line_MHz": 4.18}}}, "structure": {"origin_choice": 2, "cell": {"a": 3.975, "c": 10.269}, "sites": [["La", "2c", 0.25, 0.25, 0.2613], ["Co", "2a", 0.75, 0.25, 0], ["As", "2b", 0.75, 0.25, 0.5], ["As", "2c", 0.25, 0.25, 0.8766]], "relaxed_in": "r²SCAN", "starting_structure": "a calculated one from the Alexandria database"}, "ground_state": {"method": "r²SCAN", "program": "dft", "energy_above_hull_meV_per_atom": 111, "magnetic_order": "antiferromagnetic"}, "notes_on_the_results": {"notes": ["By Löwdin's projections, As1's p orbital along the axis of Vzz holds 1.42 electrons, and the two across it 1.01 each on average; As2's p orbital along the axis of Vzz holds 1.31 electrons, and the two across it 1.28 each on average. These counts move charge from anions to cations, so they compare only between sites with like neighbours, and to about 0.03 electron. In our tests such counts followed large changes of a gradient, but not always those of about 10%.", "At La and Co, a coarser mesh of k-points may change the gradient by up to a quarter, or by 0.04 × 10²¹ V/m² where it is small.", "The remaining notes are on the crystal's structure and ground state.", "In its magnetic order, a distortion strains the crystal by up to 0.9%, which is averaged out in the structure that is given."]}, "run_times": {"this_property": ["r²SCAN single point with electric field gradients, 2 runs (32 atoms, spin-polarised): 3.0 min (96 k-points) and 4.2 min (192 k-points) on 16 vCPUs (Intel Xeon).", "r²SCAN single point (32 atoms, 144 k-points, spin-polarised): 3.5 min on 16 vCPUs (Intel Xeon).", "Together these used 2.8 vCPU-hours."]}}